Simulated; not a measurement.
{"formula": "AgBiFe2O6(O2)", "space_group": "P1", "property": "surface energy and band edges", "of": {"face": "(0 1 2)", "terminations": ["O, with Fe at 0.62 Å beneath it as cut", "O, with 2 O at 0.91 Å beneath it as cut"]}, "method": {"name": "r²SCAN on a slab", "program": "dft"}, "notes": ["The cut isn't flat, but goes round some atoms.", "The cut breaks 5.9 Bi–O (2.14 to 2.45 Å), 5.9 Fe–O (1.80 to 2.35 Å) and 2.0 Ag–O (2.30 Å) bonds per nm², besides 2.0 Ag–O (2.93 Å) and 2.0 Bi–O (3.03 Å) contacts, for the two new faces together.", "The slab's two sides differ, so its energy and stress are their means, and any pair of numbers is in the order of the terminations.", "The slab is bare and stoichiometric. A learned potential (PET-OMat) chose its cut and starting positions, from which r²SCAN relaxed it, with its middle held.", "The values leave out spin–orbit coupling.", "The remaining notes are on the crystal's structure and ground state.", "r²SCAN can choose the wrong magnetic order, or give one to a crystal that really has none."], "caution": "Some of these results are doubtful; see the notes after them.", "structure": {"cell": {"a": 4.949, "b": 5.534, "c": 6.195, "alpha": 66.86, "beta": 77.48, "gamma": 86.31}, "sites": [["Ag", "1a", 0, 0, 0], ["Bi", "1a", 0.6567, 0.1891, 0.4503], ["Fe", "1a", 0.101, 0.6838, 0.5975], ["Fe", "1a", 0.5515, 0.5328, 0.8512], ["O", "1a", 0.0246, -0.0121, 0.3723], ["O", "1a", 0.2505, 0.6357, 0.1509], ["O", "1a", 0.2719, 0.3864, 0.7956], ["O", "1a", 0.3644, 0.6327, 0.3226], ["O", "1a", 0.3889, 0.837, 0.656], ["O", "1a", 0.6238, 0.2442, 0.095], ["O", "1a", 0.8383, 0.7452, 0.8366], ["O", "1a", 0.8449, 0.4851, 0.5931]], "relaxed_in": "r²SCAN", "starting_structure": "a calculated one from the Alexandria database", "slab": {"atoms": 72, "thickness_A": 17.9, "surface_cell": {"a": 4.95, "b": 10.34, "gamma": 93.5}}}, "values": {"mean_surface_energy_J_per_m2": null, "ionisation_energy_eV": null, "electron_affinity_eV": null}, "ground_state": {"method": "r²SCAN", "program": "dft", "energy_above_hull_meV_per_atom": 91, "magnetic_order": "ferrimagnetic"}, "notes_on_the_results": {"notes": ["More than 3.5 Å below the face, neighbouring atoms move 0.5 Å against each other as the slab relaxes, so it may no longer be a piece of this crystal. So its figures are unreliable, and none is given as a value.", "In r²SCAN+U (U = 2.5 eV on Fe) the crystal has a gap of 0.27 eV. Here it's relaxed and cut without the U, which our slabs keep only for closed shells, or for magnets with a clear gap. The slab's d or f electrons may still have settled in other orbitals than the crystal's, which isn't checked directly.", "The remaining notes are on the crystal's structure and ground state.", "The crystal's relaxation moved far from the starting structure.", "Started from a learned potential's guess instead, DFT relaxes the crystal into another form, with space group P1 and 12.19 Å³ per atom, which is 6 meV per atom lower, and which the energy above the hull doesn't count.", "Without a U, the gap in r²SCAN of a compound with moments on an open d shell can be several times too narrow."], "on_the_method": {"known_error": "None applies, since it gives no value."}}, "run_times": {"this_property": ["The learned potential PET-OMat, first guess at the structure, which DFT may not use (12 atoms): 11 s on 4 vCPUs (Intel Xeon).", "The learned potential PET-OMat, screening and relaxations of candidate slabs, 5 runs (at most 96 atoms): from 92 s (1 face) to 5.9 min (13 faces) on 16 vCPUs, summing to 15 min.", "r²SCAN single point, 46 runs (spin-polarised): from 12 s (12 atoms, 200 k-points) to 45 min (120 atoms, 40 k-points, cell with vacuum) on 16 vCPUs, summing to 4.6 h.", "r²SCAN relaxation in a fixed cell, 14 runs (spin-polarised, cell with vacuum): from 2.1 min (36 atoms, 16 k-points, 14 steps) to 15 min (120 atoms, 8 k-points, 18 steps) on 16 vCPUs, summing to 86 min.", "r²SCAN relaxation in a fixed cell (120 atoms, 24 k-points, spin-polarised, cell with vacuum, 7 steps): 8.2 min on 32 vCPUs (AMD EPYC).", "r²SCAN single point with band energies, 6 runs (spin-polarised): from 12 s (12 atoms, 140 k-points, bands at 1 k-point) to 31 min (120 atoms, 40 k-points, bands at 17 k-points, cell with vacuum) on 16 vCPUs, summing to 58 min.", "r²SCAN single point with band energies (12 atoms, 48 k-points, bands at 1 k-point, spin-polarised): 28 s on 4 vCPUs (Intel Xeon).", "HSE06 single point with band energies (12 atoms, 48 k-points, bands at 6 k-points, spin-polarised): 29 s on 16 vCPUs (AMD EPYC).", "HSE06 single point, 4 runs (spin-polarised, cell with vacuum): from 2.9 min (36 atoms, 12 k-points) to 24 min (72 atoms, 6 k-points) on 16 vCPUs, summing to 41 min.", "Together these used 132 vCPU-hours.", "These runs were for 9 cuts of its faces together."]}}